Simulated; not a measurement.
{"formula": "Nd3SnN", "space_group": "Pm-3m", "property": "orbital make-up of the electronic states", "method": {"name": "r²SCAN+rVV10, with Löwdin's projections of the states", "program": "our DFT code", "known_error": "In our tests on 61 crystals, our DFT code and VASP agreed within 0.05 eV on a centre and 1 point on a share nine times in ten, but another choice of orbitals often changes a share by 10 to 60% of itself, and typically moves a centre by 0.1 eV, or by 0.3 for an early metal's d and 0.7 for a metal's p."}, "notes": ["Our DFT code projects the states on free atoms' orbitals, made orthogonal by Löwdin's method, and our own script averages over energy, so counts and shares are approximate.", "A shell's centre is the mean energy of the middle 80% of its filled states, over all its element's atoms, and its marks are the means around their 10% and 90% points. Its count includes its share of the bonds, so a formally empty shell has one too.", "What a shell has below the lowest energy that is counted, as in the 2s bands of N, O and F, is left out, so its count can be short.", "Energies are from the Fermi level, and states are counted down to −12 eV, or −17 for Sn 5s. A shell may have gaps between its marks, so its centre is a mean and needn't be a level. Weight in a distant band can pull a mark far out, and the centre too.", "Densities of states are of both spins, and are converged to about 5%, except beside narrow peaks and in dips. Those at the Fermi level are averaged over about 0.1 eV, so beside a steep edge they take in its tail.", "The rest of the states lies in shells that aren't named, such as most elements' outer s, or in no orbital, as between the atoms. Most metals' empty p shells aren't projected on, so their neighbours' counts and shares take in part of that weight.", "The d shell of Nd is wide enough to take in part of the neighbours' states, so its weight in the filled states and at the Fermi level can be too high.", "These states are calculated without spin–orbit coupling, which would split Sn 5p.", "The remaining notes are on the crystal's structure and ground state.", "Nd is calculated as trivalent, with its 4f electrons held in the core, so their moment and levels are left out. Its PAW file is pslibrary's, regenerated with an added f projector that was set by agreement with VASP.", "The ground state's values with spin–orbit coupling are our DFT code's without it, plus the changes that VASP finds in r²SCAN, since our DFT code can't add it with our PAW files that hold 4f electrons in the core."], "structure": {"cell": {"a": 4.982}, "sites": [["Nd", "3c", 0, 0.5, 0.5], ["Sn", "1a", 0, 0, 0], ["N", "1b", 0.5, 0.5, 0.5]], "relaxed_in": "r²SCAN+rVV10", "starting_structure": "a calculated one from the Materials Project"}, "values": {"filled_shells": {"Nd 5d": {"electrons_per_atom": 2.0, "centre_eV": -2.28, "lower_mark_eV": -5.1, "upper_mark_eV": -0.3}, "Sn 5s": {"electrons_per_atom": 1.4, "centre_eV": -7.66, "lower_mark_eV": -8.0, "upper_mark_eV": -7.2}, "Sn 5p": {"electrons_per_atom": 3.0, "centre_eV": -2.37, "lower_mark_eV": -3.3, "upper_mark_eV": -1.8}, "N 2p": {"electrons_per_atom": 4.0, "centre_eV": -3.48, "lower_mark_eV": -4.6, "upper_mark_eV": -2.4}}, "states_at_the_fermi_level_per_eV_per_atom": 0.57, "mean_states_per_eV_per_atom_in_ranges_from_the_fermi_level": {"−1.5 to 0 eV": 0.27, "−0.3 to 0 eV": 0.5, "0 to 0.3 eV": 0.58, "0 to 1.5 eV": 0.93}, "shares_at_the_fermi_level_percent": {"Nd 5d": 85, "Sn 5p": 7, "N 2p": 3, "Sn 5s": 1, "the rest": 5}, "states_at_the_fermi_level_per_eV_per_atom_of_its_element": {"Nd 5d": 0.8, "Sn 5s": 0.019, "Sn 5p": 0.2, "N 2p": 0.076}}, "ground_state": {"method": "r²SCAN+rVV10", "program": "our DFT code", "energy_above_hull_meV_per_atom": 0, "magnetic_order_without_4f_moments": "none"}, "notes_on_the_results": {"notes": ["Within 1.5 eV of the Fermi level the density of states, per eV and atom and averaged over about 0.1 eV, is highest (2.05) at +1.05 eV. It stays above half of that from +0.83 to +1.23 eV. Within 1.5 eV of the Fermi level it is lowest (0.036) at −1.40 eV."]}, "run_times": {"this_property": ["Our DFT code, r²SCAN+rVV10 single point with density of states (5 atoms, 7×7×7 k-mesh, 13×13×13 k-mesh for the density of states): 15 s on 4 vCPUs (AMD EPYC)."]}}